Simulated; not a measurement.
{"formula": "GaN", "space_group": "F-43m", "property": "relaxed structure and ground state", "method": {"name": "MS2", "program": "VASP 6.6.1", "in_general": "The crystal is relaxed with density functional theory in VASP, a plane-wave PAW code, using MS2, a meta-GGA functional, with spin. DFT starts from a learned potential's guess (PET-MAD or PET-OMat) where that lies near the starting structure, and from the starting structure too where the guess goes far. A few collinear magnetic orders are tried wherever a moment survives, and the relaxation keeps the starting symmetry unless such an order lowers it. All this is at 0 K, for perfectly ordered crystals, without zero-point energy, spin–orbit coupling, a Hubbard U or long-range dispersion forces. VASP gives the energies, forces and stresses, and our own optimiser moves the atoms and the cell, with the stress corrected for the finite cutoff. In our tests, runs on one structure settled in states up to 0.17 eV per atom apart, and volumes were up to 8% too small."}, "structure": {"cell": {"a": 4.508}, "sites": [["Ga", "4a", 0, 0, 0], ["N", "4c", 0.25, 0.25, 0.25]], "relaxed_in": "MS2", "starting_structure": "a calculated one from the Open Quantum Materials Database", "before_relaxation": {"space_group": "F-43m", "cell": {"a": 4.516}, "sites": [["Ga", "4a", 0, 0, 0], ["N", "4c", 0.25, 0.25, 0.25]]}}, "values": {"volume_Å3_per_atom": 11.46, "density_g_per_cm3": 6.07, "formation_energy_eV_per_atom": -0.48, "band_gap_eV": 1.68, "least_direct_gap_eV": 1.68, "magnetic_order": "none"}, "notes_on_the_results": {"notes": ["Relaxed GaN: space group F-43m, 2 atoms in the primitive cell, 11.46 Å³ per atom, 6.07 g/cm³", "Neighbours: Ga has 4 N at 1.95 Å [GaN₄ tetrahedron]. N has 4 Ga at 1.95 Å. The shortest Ga–Ga distance is 3.19 Å.", "Formation energy: −0.480 eV per atom, from α-Ga (space group Cmce) and N₂ molecules.", "Magnetism: no moments survive from a start with parallel spins.", "Band gap (MS2): 1.68 eV, direct, at Γ."]}, "run_times": {"this_calculation": ["VASP, MS2 single point, 2 runs (2 atoms): 19 s (6×6×6 k-mesh, spin-polarised, light settings) and 21 s (10×10×10 k-mesh) on 4 vCPUs.", "The learned potential PET-OMat, finite-difference Hessian to precondition DFT's relaxation (2 atoms): 9 s on 4 vCPUs (AMD EPYC).", "VASP, MS2 relaxation (2 atoms, 6×6×6 k-mesh, 3 steps): 43 s on 4 vCPUs (Intel Xeon).", "VASP, MS2 single point with band energies (2 atoms, 7×7×7 k-mesh, bands at 98 k-points): 53 s on 4 vCPUs (AMD EPYC).", "Together these used 9.7 vCPU-minutes."]}}